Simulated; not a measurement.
{"formula": "Ca2Zn2As3", "space_group": "C2/m", "property": "Bader charges", "method": {"name": "r²SCAN, with Bader's analysis of the density", "program": "our DFT code", "known_error": "In our tests on over 100 crystals, our DFT code's and VASP's mean charges of an element differed by 0.01 e in the median, and by about 0.3 e at most, in perchlorates, where our DFT code's match a calculation with all the electrons."}, "notes": ["Sites are numbered by element in the order of the structure's list, and are given only where an element's atoms differ by 0.05 e or more.", "A Bader charge is not an oxidation state: in a salt it's usually smaller, and in an alloy it also counts how the atoms share the space.", "Our own script averages the atoms' charges, and gives any maximum of the density on a bond between two like atoms of a non-metal or metalloid to those atoms."], "caution": "The crystal's structure or ground state is in some doubt; see the notes after the results.", "structure": {"cell": {"a": 15.58, "b": 4.171, "c": 11.551, "beta": 125.96}, "sites": [["Ca", "4i", 0.1076, 0, 0.4535], ["Ca", "4i", 0.234, 0, 0.8345], ["Zn", "4i", 0.0888, 0, 0.1552], ["Zn", "4i", 0.4579, 0, 0.1871], ["As", "4i", 0.1176, 0, 0.9643], ["As", "4i", 0.3443, 0, 0.6934], ["As", "4i", 0.4187, 0, 0.3747]], "relaxed_in": "r²SCAN", "starting_structure": "a calculated one, made by putting other elements into a structure from the Materials Project or the Crystallography Open Database and relaxing it with the learned potential PET-OMat"}, "values": {"mean_charges_e": {"Ca": 1.43, "Zn": 0.49, "As": -1.28}, "charges_of_unlike_sites_e": {"Zn1": 0.52, "Zn2": 0.46, "As1": -1.3, "As2": -1.35, "As3": -1.19}, "mean_basin_volumes_Å3": {"Ca": 14.0, "Zn": 15.3, "As": 31.1}}, "ground_state": {"method": "r²SCAN", "program": "our DFT code", "energy_above_hull_meV_per_atom": 8, "magnetic_order": "none"}, "notes_on_the_results": {"notes": ["The remaining notes are on the crystal's structure and ground state.", "In r²SCAN, a gap as narrow as this crystal's is often half the real one, or less."]}, "run_times": {"this_property": ["Our DFT code, r²SCAN single point with Bader charges (14 atoms, 135 k-points): 13 s on 16 vCPUs (AMD EPYC)."]}}